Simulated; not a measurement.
{"series": "Core levels after a step on several surfaces: first AlMe₂(OiPr) monomer binds at X–H and loses Me as CH₄; and in this step O₃ enters the grafted atom's bond to Me", "what_changes": "the surface", "about": "These values are gathered from the members' own records, and the series may have further members that aren't given here. A pair of members is compared in the methods that have both. The methods disagree on it if two put it in opposite orders, each by more than any stated margin, and it's otherwise too close to tell if one is within that margin. Signs are counted likewise. A percentage is null where the mean size is within the margin. Agreement between methods doesn't show that they're right.", "quantities": [{"quantity": "Al 2p3/2 binding energy from the clean face's vacuum level, in eV", "methods_and_checks": ["Plane-wave PAW DFT in VASP 6.6.1, as the difference of total energies with and without a core hole, corrected on a surface for the hole's periodic images. Each functional takes the same structure, which r²SCAN+rVV10 in our DFT code relaxed, mostly from a learned potential's proposal. Each element's binding energies are tied to one measured line, so the functionals' agreement on their size shows little, and it's their changes between members that test them. The runs have a frozen core, and on our test molecules r²SCAN's 2p shifts of Al, Si, P and S were on average 6 to 7% larger than all-electron PySCF's, by up to 0.6 eV, and some metals' were off by as large a share or more. A small shift whose initial- and final-state parts nearly cancel can be off by a larger one. A member with unlike atoms of an element gives the sort that its note names. Unless the quantity names an element, that atom can be of another element from one member to the next, as the one that binds comes first. Outside metals each face has its own zero, its vacuum level, so a change of binding energy between faces includes that of their potentials, and spectra wouldn't show it as it stands. Members can differ in their site and coverage, and their own records have the known errors."], "members": [{"member": "hydroxylated α-Al₂O₃(0001), with 15.3 bridging OH per nm²", "note": "2p3/2 of Al in C4H10AlO4, bonded to 2 O, and to 3 O of the surface; its sort is unchecked against measurements", "r²SCAN": 77.85, "HSE06": 77.8, "PBEsol": 77.64}, {"member": "α-cristobalite SiO₂(101) with 4.9 single silanols per nm²", "note": "2p3/2 of Al in C4H10AlO4, bonded to 2 O, and to 2 O of the surface; its sort is unchecked against measurements", "r²SCAN": 80.28, "HSE06": 80.28, "PBEsol": 80.08}], "agreement": {"margin": 0.1, "all methods": {"on_each_member's_sign": {"agree": 2, "disagree": 0}, "on_each_pair's_order": {"agree": 1, "disagree": 0}}, "HSE06 against r²SCAN": {"on_each_member's_sign": {"agree": 2, "disagree": 0}, "on_each_pair's_order": {"agree": 1, "disagree": 0}, "mean_difference": -0.025, "mean_absolute_difference_as_percent_of_the_mean_size": 0.0, "mean_absolute_difference_in_changes_between_members_as_percent_of_their_mean_size": 2.1}, "PBEsol against r²SCAN": {"on_each_member's_sign": {"agree": 2, "disagree": 0}, "on_each_pair's_order": {"agree": 1, "disagree": 0}, "mean_difference": -0.205, "mean_absolute_difference_as_percent_of_the_mean_size": 0.3, "mean_absolute_difference_in_changes_between_members_as_percent_of_their_mean_size": 0.4}}}, {"quantity": "O 1s binding energy from the clean face's vacuum level, in eV", "methods_and_checks": ["Plane-wave PAW DFT in VASP 6.6.1, as the difference of total energies with and without a core hole, corrected on a surface for the hole's periodic images. Each functional takes the same structure, which r²SCAN+rVV10 in our DFT code relaxed, mostly from a learned potential's proposal. Each element's binding energies are tied to one measured line, so the functionals' agreement on their size shows little, and it's their changes between members that test them. The runs have a frozen core, and on our test molecules r²SCAN's 2p shifts of Al, Si, P and S were on average 6 to 7% larger than all-electron PySCF's, by up to 0.6 eV, and some metals' were off by as large a share or more. A small shift whose initial- and final-state parts nearly cancel can be off by a larger one. A member with unlike atoms of an element gives the sort that its note names. Unless the quantity names an element, that atom can be of another element from one member to the next, as the one that binds comes first. Outside metals each face has its own zero, its vacuum level, so a change of binding energy between faces includes that of their potentials, and spectra wouldn't show it as it stands. Members can differ in their site and coverage, and their own records have the known errors."], "members": [{"member": "hydroxylated α-Al₂O₃(0001), with 15.3 bridging OH per nm²", "note": "1s of O in C4H10AlO4, bonded to C and Al; its sort is unchecked against measurements", "r²SCAN": 534.73, "HSE06": 534.65, "PBEsol": 534.89}, {"member": "α-cristobalite SiO₂(101) with 4.9 single silanols per nm²", "note": "1s of O in C4H10AlO4, bonded to C and Al; its sort is unchecked against measurements", "r²SCAN": 537.09, "HSE06": 537.06, "PBEsol": 537.21}], "agreement": {"margin": 0.1, "all methods": {"on_each_member's_sign": {"agree": 2, "disagree": 0}, "on_each_pair's_order": {"agree": 1, "disagree": 0}}, "HSE06 against r²SCAN": {"on_each_member's_sign": {"agree": 2, "disagree": 0}, "on_each_pair's_order": {"agree": 1, "disagree": 0}, "mean_difference": -0.055, "mean_absolute_difference_as_percent_of_the_mean_size": 0.0, "mean_absolute_difference_in_changes_between_members_as_percent_of_their_mean_size": 2.1}, "PBEsol against r²SCAN": {"on_each_member's_sign": {"agree": 2, "disagree": 0}, "on_each_pair's_order": {"agree": 1, "disagree": 0}, "mean_difference": 0.14, "mean_absolute_difference_as_percent_of_the_mean_size": 0.0, "mean_absolute_difference_in_changes_between_members_as_percent_of_their_mean_size": 1.7}}}, {"quantity": "C 1s binding energy from the clean face's vacuum level, in eV", "methods_and_checks": ["Plane-wave PAW DFT in VASP 6.6.1, as the difference of total energies with and without a core hole, corrected on a surface for the hole's periodic images. Each functional takes the same structure, which r²SCAN+rVV10 in our DFT code relaxed, mostly from a learned potential's proposal. Each element's binding energies are tied to one measured line, so the functionals' agreement on their size shows little, and it's their changes between members that test them. The runs have a frozen core, and on our test molecules r²SCAN's 2p shifts of Al, Si, P and S were on average 6 to 7% larger than all-electron PySCF's, by up to 0.6 eV, and some metals' were off by as large a share or more. A small shift whose initial- and final-state parts nearly cancel can be off by a larger one. A member with unlike atoms of an element gives the sort that its note names. Unless the quantity names an element, that atom can be of another element from one member to the next, as the one that binds comes first. Outside metals each face has its own zero, its vacuum level, so a change of binding energy between faces includes that of their potentials, and spectra wouldn't show it as it stands. Members can differ in their site and coverage, and their own records have the known errors."], "members": [{"member": "hydroxylated α-Al₂O₃(0001), with 15.3 bridging OH per nm²", "note": "1s of C in C4H10AlO4, bonded to H, O and 2 C; its sort is unchecked against measurements", "r²SCAN": 290.18, "HSE06": 290.2, "PBEsol": 290.23}, {"member": "α-cristobalite SiO₂(101) with 4.9 single silanols per nm²", "note": "1s of C in C4H10AlO4, bonded to H, O and 2 C; its sort is unchecked against measurements", "r²SCAN": 291.95, "HSE06": 292.0, "PBEsol": 291.97}], "agreement": {"margin": 0.1, "all methods": {"on_each_member's_sign": {"agree": 2, "disagree": 0}, "on_each_pair's_order": {"agree": 1, "disagree": 0}}, "HSE06 against r²SCAN": {"on_each_member's_sign": {"agree": 2, "disagree": 0}, "on_each_pair's_order": {"agree": 1, "disagree": 0}, "mean_difference": 0.035, "mean_absolute_difference_as_percent_of_the_mean_size": 0.0, "mean_absolute_difference_in_changes_between_members_as_percent_of_their_mean_size": 1.7}, "PBEsol against r²SCAN": {"on_each_member's_sign": {"agree": 2, "disagree": 0}, "on_each_pair's_order": {"agree": 1, "disagree": 0}, "mean_difference": 0.035, "mean_absolute_difference_as_percent_of_the_mean_size": 0.0, "mean_absolute_difference_in_changes_between_members_as_percent_of_their_mean_size": 1.7}}}, {"quantity": "shift from the substrate's own line, of a surface atom that the species has changed, in eV", "methods_and_checks": ["Plane-wave PAW DFT in VASP 6.6.1, as the difference of total energies with and without a core hole, corrected on a surface for the hole's periodic images. Each functional takes the same structure, which r²SCAN+rVV10 in our DFT code relaxed, mostly from a learned potential's proposal. Each element's binding energies are tied to one measured line, so the functionals' agreement on their size shows little, and it's their changes between members that test them. The runs have a frozen core, and on our test molecules r²SCAN's 2p shifts of Al, Si, P and S were on average 6 to 7% larger than all-electron PySCF's, by up to 0.6 eV, and some metals' were off by as large a share or more. A small shift whose initial- and final-state parts nearly cancel can be off by a larger one. A member with unlike atoms of an element gives the sort that its note names. Unless the quantity names an element, that atom can be of another element from one member to the next, as the one that binds comes first. Outside metals each face has its own zero, its vacuum level, so a change of binding energy between faces includes that of their potentials, and spectra wouldn't show it as it stands. Members can differ in their site and coverage, and their own records have the known errors."], "members": [{"member": "hydroxylated α-Al₂O₃(0001), with 15.3 bridging OH per nm²", "note": "1s of surface O bonded to 2 Al, and to Al of the species; its sort is unchecked against measurements", "r²SCAN": -0.36, "HSE06": -0.34, "PBEsol": -0.33}, {"member": "α-cristobalite SiO₂(101) with 4.9 single silanols per nm²", "note": "1s of surface O bonded to Si, and to Al of the species; its sort is unchecked against measurements", "r²SCAN": -0.83, "HSE06": -0.84, "PBEsol": -0.79}], "agreement": {"margin": 0.1, "all methods": {"on_each_member's_sign": {"agree": 2, "disagree": 0}, "on_each_pair's_order": {"agree": 1, "disagree": 0}}, "HSE06 against r²SCAN": {"on_each_member's_sign": {"agree": 2, "disagree": 0}, "on_each_pair's_order": {"agree": 1, "disagree": 0}, "mean_difference": 0.005, "mean_absolute_difference_as_percent_of_the_mean_size": 2.5, "mean_absolute_difference_in_changes_between_members_as_percent_of_their_mean_size": 6.4}, "PBEsol against r²SCAN": {"on_each_member's_sign": {"agree": 2, "disagree": 0}, "on_each_pair's_order": {"agree": 1, "disagree": 0}, "mean_difference": 0.035, "mean_absolute_difference_as_percent_of_the_mean_size": 5.9, "mean_absolute_difference_in_changes_between_members_as_percent_of_their_mean_size": 2.1}}}]}